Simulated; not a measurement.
{"formula": "C7H6ClNO2", "space_group": "P-1", "property": "spin–orbit splittings at the band edges", "method": {"name": "r²SCAN with spin–orbit coupling", "program": "dft", "known_error": "In our tests on 11 semiconductors with no atom heavier than tellurium, r²SCAN's split-off energies were typically 5% under the measured ones (in Carrier and Wei, arXiv:cond-mat/0403409), while its gaps are usually too narrow, and its spin splittings have had only one test against measurement (Sakano et al., arXiv:1205.3005)."}, "notes": ["The bands, and so the gap, were made self-consistent with spin–orbit coupling, with no atom moved.", "The crystal has an inversion, which with time reversal keeps every level twofold, so no band's spins are split.", "Coordinates of k are in the reciprocal axes of the conventional cell.", "The remaining notes are on the crystal's structure and ground state.", "In a crystal of molecules, the gap in r²SCAN+rVV10 was typically 35 to 45% narrower than by G₀W₀ in our tests."], "structure": {"cell": {"a": 3.692, "b": 5.624, "c": 16.972, "alpha": 94.34, "beta": 96.28, "gamma": 101.7}, "sites": [["C", "2i", 0.0129, 0.5042, 0.2639], ["C", "2i", 0.1672, 0.4585, 0.1391], ["C", "2i", 0.1823, 0.8906, 0.3509], ["C", "2i", 0.1905, 0.7497, 0.2742], ["C", "2i", 0.348, 0.7017, 0.1415], ["C", "2i", 0.361, 0.8497, 0.2112], ["C", "2i", 0.3818, 0.267, 0.4294], ["H", "2i", 0.1275, 0.5785, 0.689], ["H", "2i", 0.0979, 0.2689, 0.4405], ["H", "2i", 0.4762, 0.7709, 0.0911], ["H", "2i", 0.5049, 1.0391, 0.2159], ["H", "2i", 0.5331, 0.4486, 0.421], ["H", "2i", 0.478, 0.8064, 0.5211], ["O", "2i", 0.012, 0.8083, 0.4037], ["O", "2i", 0.3802, 0.1194, 0.3558], ["N", "2i", -0.0016, 0.6407, 0.8026], ["Cl", "2i", 0.1569, 0.2625, 0.0543]], "relaxed_in": "r²SCAN+rVV10", "starting_structure": "a measured one from the Crystallography Open Database"}, "values": {"r²SCAN_gap_without_the_coupling_eV": 3.8, "r²SCAN_gap_with_the_coupling_eV": 3.8, "valence_top_at": "zone-boundary point k = (0, 0.5, 0)", "conduction_bottom_at": "near k = (0.04, −0.38, 0.54)", "valence_spin_splitting_meV": 0, "valence_spin_splitting_coefficient_α_eV_Å": 0, "conduction_spin_splitting_meV": 0, "conduction_spin_splitting_coefficient_α_eV_Å": 0}, "ground_state": {"method": "r²SCAN+rVV10", "program": "dft", "energy_above_hull_meV_per_atom": 297, "magnetic_order": "none"}, "notes_on_the_results": {"notes": ["Without the coupling, neither edge is a threefold level that lies clear of the other bands, so no split-off energy is given.", "The remaining notes are on the crystal's structure and ground state.", "Its volume ends 9% smaller than in the measured structure from which it began. The calculation leaves out thermal and zero-point expansion."]}, "run_times": {"this_property": ["r²SCAN single point, 2 runs (34 atoms): 6 s (30 k-points) and 19 s (120 k-points) on 16 vCPUs (AMD EPYC).", "r²SCAN single point with band energies, 2 runs (34 atoms, 30 k-points): 9 s (bands at 25 k-points) and 18 s (bands at 103 k-points) on 16 vCPUs (AMD EPYC).", "r²SCAN+SOC single point with band energies (34 atoms, 30 k-points, with a search for the band edges over many further k-points): 20 s on 16 vCPUs (AMD EPYC).", "Together these used 19 vCPU-minutes."]}}